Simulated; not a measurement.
{"formula": "CsAgO2", "space_group": "Cmcm", "property": "spin–orbit splittings at the band edges", "method": {"name": "r²SCAN with spin–orbit coupling", "program": "dft", "known_error": "In our tests on 11 semiconductors with no atom heavier than tellurium, r²SCAN's split-off energies were typically 5% under the measured ones (in Carrier and Wei, arXiv:cond-mat/0403409), while its gaps are usually too narrow, and its spin splittings have had only one test against measurement (Sakano et al., arXiv:1205.3005)."}, "notes": ["The bands, and so the gap, were made self-consistent with spin–orbit coupling, with no atom moved.", "The crystal has an inversion, which with time reversal keeps every level twofold, so no band's spins are split.", "Coordinates of k are in the reciprocal axes of the conventional cell.", "The remaining notes are on the crystal's structure and ground state.", "In our tests on oxides and fluorides of Cu or Ag that is beyond divalent, the gap in r²SCAN was typically 45 to 65% narrower than HSE06's, which may itself be too wide."], "values": {"r²SCAN_gap_without_the_coupling_eV": 1.51, "r²SCAN_gap_with_the_coupling_eV": 1.51, "valence_top_at": "Γ", "conduction_bottom_at": "near k = (0, 1, 0.46)", "valence_spin_splitting_meV": 0, "valence_spin_splitting_coefficient_α_eV_Å": 0, "conduction_spin_splitting_meV": 0, "conduction_spin_splitting_coefficient_α_eV_Å": 0}, "structure": {"cell": {"a": 5.099, "b": 12.719, "c": 5.965}, "sites": [["Cs", "4c", 0, 0.1956, 0.25], ["Ag", "4c", 0, 0.4976, 0.25], ["O", "8f", 0, 0.395, 0.5048]], "relaxed_in": "r²SCAN", "starting_structure": "a calculated one from the Materials Project"}, "ground_state": {"method": "r²SCAN", "program": "dft", "energy_above_hull_meV_per_atom": 0, "magnetic_order": "none"}, "notes_on_the_results": {"notes": ["Without the coupling, neither edge is a threefold level that lies clear of the other bands, so no split-off energy is given."]}, "run_times": {"this_property": ["r²SCAN+SOC single point with band energies (8 atoms, 48 k-points, with a search for the band edges over many further k-points): 12 s on 16 vCPUs (Intel Xeon)."]}}